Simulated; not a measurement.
{"formula": "FeScIrO6", "space_group": "P-31c", "property": "magnetic ordering temperature, exchange couplings and magnons", "method": {"name": "r²SCAN linear response, with a classical Monte Carlo", "program": "The DFT code and UppASD 6.0.2"}, "notes": ["The spins are turned slightly, with all the electrons free to relax, and the energy is mapped on E = −Σ J e·e over pairs of unit vectors, so a positive J favours parallel spins.", "In a ferrimagnet the Curie–Weiss temperature describes only the susceptibility far above the transition, and says little about the transition itself.", "The response leaves out the U with which the crystal was relaxed.", "The Curie–Weiss temperature is much rougher than an ordering temperature, and can have the wrong sign where couplings compete.", "A coupling's neighbours are the number of such pairs that an atom of its first site has, on average.", "The values leave out spin–orbit coupling.", "The remaining notes are on the crystal's structure and ground state.", "The magnetic orders were compared without spin–orbit coupling, which is strong on Ir, and can change which is lowest.", "r²SCAN+U can choose the wrong magnetic order, or give one to a crystal that really has none."], "caution": "The crystal's structure or ground state is in some doubt; see the notes after the results.", "structure": {"cell": {"a": 5.09, "c": 8.705}, "sites": [["Fe", "2b", 0, 0, 0], ["Sc", "2c", "1/3", "2/3", 0.25], ["Ir", "2d", "2/3", "1/3", 0.25], ["O", "12i", 0.0224, 0.3476, 0.6263]], "relaxed_in": "r²SCAN+U (U = 2.5 eV on Fe)", "starting_structure": "a calculated one from the Alexandria database"}, "values": {"curie_temperature_K": 344, "mean_field_temperature_K": 505, "curie_weiss_temperature_K": -500, "model_keeps_the_order": true, "magnon_bandwidth_meV": 95, "spin_wave_stiffness_meV_Å2": 498, "exchange_stiffness_pJ_per_m": 4.1, "mean_spins_with_what_they_induce_μB": {"Fe": 4.56, "Ir": 2.56}, "chief_couplings": [{"pair": "Fe–Ir", "distance_Å": 3.66, "neighbours": 6, "spins": "opposed", "J_meV": -24.9}, {"pair": "Fe–Ir", "distance_Å": 8.07, "neighbours": 6, "spins": "opposed", "J_meV": 0.9}, {"pair": "Fe–Ir", "distance_Å": 8.07, "neighbours": 6, "spins": "opposed", "J_meV": -0.3}, {"pair": "Fe–Fe", "distance_Å": 4.35, "neighbours": 2, "spins": "parallel", "J_meV": -2.1}, {"pair": "Fe–Fe", "distance_Å": 6.7, "neighbours": 6, "spins": "parallel", "J_meV": 2.1}, {"pair": "Fe–Fe", "distance_Å": 6.7, "neighbours": 6, "spins": "parallel", "J_meV": 0.7}, {"pair": "Ir–Ir", "distance_Å": 5.09, "neighbours": 6, "spins": "parallel", "J_meV": -7.1}, {"pair": "Ir–Ir", "distance_Å": 5.25, "neighbours": 6, "spins": "parallel", "J_meV": -3.7}, {"pair": "Ir–Ir", "distance_Å": 7.31, "neighbours": 6, "spins": "parallel", "J_meV": 1.6}]}, "ground_state": {"method": "r²SCAN+U", "program": "dft", "energy_above_hull_meV_per_atom": 99, "magnetic_order": "ferrimagnetic"}, "notes_on_the_results": {"notes": ["In this calculation it is an insulator, with a gap of 0.18 eV. That is judged on a k-mesh, between whose points so narrow a gap may close. The moment on O (0.11 μB) counts as induced, and not as a spin. Induced moments are by Hirshfeld's partitioning.", "All of one atom's couplings add up to: Fe +162, Ir +90.6 meV. In such a sum each counts as positive where it favours this order. The model fades them out between 7 and 14 Å, and each sum is of the faded ones, though the chief couplings are given whole. In the model, parallel spins lie 148 meV per spin above this order, with the structure held.", "In the model this order is stable against every small turn, so no spiral, canting or other order lies lower.", "The magnons are from linear spin-wave theory without anisotropy. Their stiffness is the geometric mean of three principal values that run from 420 to 710 meV Å².", "The response is on a k-mesh of 196 points, with a smearing of 0.05 eV. The DFT code warned that this smearing is too wide for a gap on that mesh, so the couplings may be far from those at 0 K.", "Moments on 4d and 5d elements, here Ir, often shrink when they're turned far, which this model leaves out.", "With the same couplings, quantum spins that all had one S would have mean-field and Curie–Weiss temperatures (S + 1)/S times as large as these classical ones. But the model's moments differ in size, and if the real spins do too, no such factor holds.", "For Cr, Mn, Fe and Ni, r²SCAN's couplings are usually too strong (judging by Alaei et al., arXiv:2504.15764). Classical spins order too low, which partly hides that in the temperature.", "The remaining notes are on the crystal's structure and ground state.", "The crystal has moments on Ir, which has no U, and in our tests on such compounds so narrow a gap in r²SCAN+U was typically a seventh of HSE06's."]}, "run_times": {"this_property": ["r²SCAN single point (18 atoms, 75 k-points, spin-polarised, light settings): 12 s on 4 vCPUs (AMD EPYC).", "r²SCAN single point with exchange couplings (18 atoms, 196 k-points, spin-polarised): 2.3 min on 16 vCPUs (Intel Xeon).", "UppASD, classical Heisenberg Monte Carlo temperature scan with the model's ground state and spin waves (4 spins and 476 couplings per cell, supercells of some thousands of spins): 2.8 min on 2 vCPUs (AMD EPYC).", "Together these used 43 vCPU-minutes."]}}